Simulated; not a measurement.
{"formula": "MgNi2As2", "space_group": "C2/m", "property": "optical response and colour of a metal", "method": {"name": "r²SCAN", "program": "dft", "known_error": "In our tests on 21 metals, its reflectance near 633 nm missed the measured one by 4 percentage points in the median, but by 19 to 28 in copper, TiN and AuAl₂, and in an earlier test by 38 in VN."}, "notes": ["The spectrum is that of independent particles, without local fields or spin–orbit coupling. The free electrons' damping isn't calculated, but taken as 0.1 eV. The transitions between bands are smeared by 0.1 eV, and their lifetimes, which would smooth peaks and dips, are left out.", "A reflectance is a flat surface's at normal incidence, and the colour is that of its mirror reflection in daylight. They and ε are means over polarisations. The film is free-standing and has that mean ε, and the sunlight is AM1.5G. The sphere is far smaller than the wavelength, and a value for a range is a mean over photon energy.", "The lowest plasmon is taken as the first energy at which ε₁ rises through zero with an ε₂ under 2, or under 5 if that zero is sharp. The strongest peak of energy loss can lie far higher. Over 8 eV ε₁ often grazes zero, so the plasmon can be many eV wide, and another zero could have counted. Its energy hasn't been tested against measurement."], "values": {"unscreened_plasma_energy_of_free_electrons_eV": 4.66, "least_unscreened_plasma_energy_over_polarisations_eV": 3.97, "polarisation_of_plasmon_and_onset": "in the direction in which the crystal conducts best", "lowest_plasmon_eV": 17.64, "interband_onset_eV": null, "reflectance_percent": {"450 nm": 46, "550 nm": 47, "633 nm": 49, "650 nm": 49}, "permittivity_at_633_nm": {"ε1": 1.7, "ε2": 17}, "interband_ε2": {"0.5 eV": 40, "0.75 eV": 33, "1 eV": 21, "1.25 eV": 18, "1.5 eV": 16, "2 eV": 16, "3 eV": 12, "5 eV": 9.1}, "colour_CIELAB": {"L*": 74, "a*": 0, "b*": 1, "C*": 1}, "sunlight_absorbed_by_an_opaque_piece_percent": 45, "daylight_through_a_10_nm_film_percent": 29, "width_of_hyperbolic_range_eV": 0.0, "absorption_of_a_small_sphere_in_water_um2_per_um3": {"400 to 700 nm": 17, "700 to 1350 nm": 6.5}, "mean_interband_ε2_from_800_to_2500_nm": 24}, "structure": {"cell": {"a": 5.245, "b": 6.249, "c": 5.158, "beta": 114.62}, "sites": [["Mg", "2a", 0, 0, 0], ["Ni", "4h", 0, 0.2056, 0.5], ["As", "4i", 0.3994, 0, 0.7313]], "relaxed_in": "r²SCAN", "starting_structure": "a calculated one from the Alexandria database"}, "ground_state": {"method": "r²SCAN", "program": "dft", "energy_above_hull_meV_per_atom": 121, "magnetic_order": "none"}, "notes_on_the_results": {"notes": ["The free electrons' plasma energy is 4.66 eV (5.4 nearly perpendicular to the ab plane, 4.5 along b and 4.0 at 3° from a). The plasmon is given for light polarised in the direction in which the crystal conducts best. That polarisation's ε₁ first rises through zero at 1.99 eV, but with an ε₂ of 10 that is too damped to count as a plasmon. The lowest zero that is sharp, or has little loss, is the plasmon at 17.64 eV.", "Up to 8 eV, the mean ε₂ of the transitions between bands has a local peak of 39 at 0.5 eV. For light polarised in the direction in which the crystal conducts best, the ε₂ of the transitions between bands is already over 1 at 0.3 eV, the lowest energy that is looked at, so no onset is given. A clear window, in which it stays under 1 just above the plasmon, is looked for only where the plasmon lies under 5 eV.", "At 633 nm, by axis, ε is −0.95 + 13i at 9° from c, 0.48 + 19i along b and 5.4 + 18i nearly perpendicular to the bc plane. Depending on the polarisation, the reflectance runs from 42 to 53%, a contrast of 11 points.", "The absorption of a small sphere of it in water has no strong, clear peak between 0.5 and 5 eV, but rises to 49 μm² per μm³ by 5 eV. The sphere's plasmon needs ε₁ near −3.5 and a small ε₂.", "From 0.83 eV to 3.64 eV, ε₁ is negative for one polarisation and positive for another, and that is the widest of several such stretches. But to count as hyperbolic it has to be larger in size than ε₂ in both, and no such range is 0.05 eV wide. Within that stretch it comes nearest at 1.08 eV, where ε is −38 + 24i nearly perpendicular to the ab plane and 11 + 15i at 3° from a."]}, "run_times": {"this_property": ["r²SCAN single point with independent-particle optics (5 atoms, 768 k-points, 192-point k-mesh for the optics, 73 bands, k·p interpolation between the k-points): 31 s on 4 vCPUs (AMD EPYC)."]}}